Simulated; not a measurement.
{"formula": "TlBiVCl6", "space_group": "P-31c", "property": "relaxed structure and formation energy", "method": {"name": "r²SCAN+U+rVV10 (U = 1 eV on V)", "program": "dft", "known_error": "On oxides and halides with a U in our tests, it missed measured formation enthalpies by 0.03 eV per atom and volumes by 2% on average. Its competing phases and elements may have used any of our builds. Put on one zero, their energies agreed within 0.13 meV per atom in nine of ten, but about one magnetic run in fifty ended in another state."}, "notes": ["A learned potential took the relaxation's first steps, and DFT finished it. No distortion of lower symmetry was looked for, except any that an order of spins or orbitals brings, so the crystal may be unstable against one.", "The values with spin–orbit coupling rest on a further run, with no atom moved and the spins started along c. All the others leave it out. In our tests on four compounds of Pb, formation energies lay 0.12 eV per atom below measured enthalpies on average without the coupling, and 0.03 below with it.", "The hull is built from a list of measured and predicted phases of these elements, in the same method. Most of those were relaxed by a learned potential and then loosely by DFT, which in a few left the potential's cell as it was.", "The energies of the metals with a U, and of O₂, F₂ and Cl₂, each have a shift that is fitted to measured formation enthalpies.", "Our list of phases has no other structure of this formula, so none was compared.", "Its gap is called direct or indirect in the zone of the magnetic cell, which is twice as large as the crystal's primitive cell and folds its bands.", "In our tests on five chlorides and bromides, the gap in r²SCAN with a U was up to 1.5 eV too narrow.", "With spin–orbit coupling a gap in r²SCAN+U+rVV10 is usually too narrow, so it needn't be nearer the real one than the gap without.", "r²SCAN+U+rVV10 can choose the wrong magnetic order, or give one to a crystal that really has none."], "caution": "Some of these results are doubtful; see the notes after them.", "values": {"formation_energy_eV_per_atom": -1.292, "energy_above_hull_meV_per_atom": 40, "band_gap_eV": 2.42, "gap_is_direct": false, "least_direct_gap_eV": 2.49, "density_g_per_cm3": 4.18, "volume_Å3_per_atom": 29.88, "magnetic_order": "antiferromagnetic", "kind_of_order_is_decided_in_this_method": false, "net_moment_μB_per_formula_unit": 0.0, "formation_energy_with_spin_orbit_eV_per_atom": -1.223, "band_gap_with_spin_orbit_eV": 1.44, "dimensions_of_bonding": 3, "is_polar": false, "nearest_neighbours_Å": {"V–Cl": 2.51, "Bi–Cl": 2.72, "Tl–Cl": 3.15}, "neighbours": {"Tl": "6 Cl at 3.15 Å [TlCl₆ octahedron]", "Bi": "6 Cl at 2.72 Å [BiCl₆ octahedron, angles 79 to 96°]", "V": "6 Cl at 2.51 Å [VCl₆ octahedron, angles 87 to 96°]", "Cl": "1 V at 2.51 Å, 1 Bi at 2.72 Å (V–Cl–Bi 97°) and 1 Tl at 3.15 Å"}, "shortest_distances_of_other_pairs_Å": {"Bi–V": 3.92}, "lowest_mixture_of_other_formulas": [{"formula": "Tl2BiCl5", "space_group": "Pnma", "share_of_atoms": 0.444, "formation_energy_eV_per_atom": -1.206, "structure_is_from": "Alexandria"}, {"formula": "VCl2", "space_group": "P-3m1", "share_of_atoms": 0.333, "formation_energy_eV_per_atom": -1.623, "structure_is_from": "the Materials Project"}, {"formula": "BiCl3", "space_group": "Cmc2_1", "share_of_atoms": 0.222, "formation_energy_eV_per_atom": -1.146, "structure_is_from": "our own calculations"}], "energy_above_that_mixture_meV_per_atom": 40}, "structure": {"cell": {"a": 6.795, "c": 13.451}, "sites": [["Tl", "2b", 0, 0, 0], ["Bi", "2c", "1/3", "2/3", 0.25], ["V", "2d", "2/3", "1/3", 0.25], ["Cl", "12i", 0.0241, 0.3826, 0.6398]], "relaxed_in": "r²SCAN+U+rVV10 (U = 1 eV on V)", "before_relaxation": {"source": "a calculated one from the Alexandria database", "space_group": "P-31c", "cell": {"a": 6.877, "c": 13.955}, "sites": [["Tl", "2b", 0, 0, 0], ["Bi", "2c", "1/3", "2/3", 0.25], ["V", "2d", "2/3", "1/3", 0.25], ["Cl", "12i", 0.0275, 0.3859, 0.6451]]}}, "notes_on_the_results": {"notes": ["The lowest orders that were compared lie within 1 meV per magnetic atom of each other, so in this method the crystal would order only below about 10 K, if at all, unless other pairs of spins couple more strongly.", "Through its 6 Cl, Tl shares corners with 6 Bi and 6 V. Through its 6 Cl, Bi shares edges with 3 V, and corners with 6 Tl. Through its 6 Cl, V shares edges with 3 Bi, and corners with 6 Tl.", "The formation energy is relative to hcp Tl, rhombohedral Bi, V's fitted energy and Cl₂'s fitted energy.", "The magnetic order is undecided, since the lowest states are too close to rank with confidence.", "The gap depends on the order: in r²SCAN+U+rVV10 and on the same k-points, another state, with a net moment of 3.0 μB per formula unit, has a gap that is 0.06 eV narrower.", "Occupations of the d shells' natural orbitals, out of 1 for each spin, with U = 1 eV on V: V, majority 0.99 × 3, 0.15 × 2 and minority 0.12 × 2, 0.03 × 3.", "Its band edges weren't searched for again with spin–orbit coupling, so its gap with that may be too wide."]}, "run_times": {"relaxation_and_ground_state": ["The learned potential PET-OMat, first guess at the structure, which DFT may not use (18 atoms): 12 s on 4 vCPUs (Intel Xeon).", "r²SCAN+U+rVV10 single point, 3 runs (18 atoms, 32 k-points, spin-polarised): from 24 s (light settings) to 41 s on 4 vCPUs (Intel Xeon), summing to 91 s.", "r²SCAN+U+rVV10 single point, 4 runs (36 atoms, 16 k-points, spin-polarised, light settings): 5 to 21 s each on 16 vCPUs, summing to 61 s.", "r²SCAN+U+rVV10 relaxation, 4 runs (spin-polarised): from 24 s (18 atoms, 108 k-points, 2 steps) to 89 s (36 atoms, 54 k-points, 2 steps) on 16 vCPUs (Intel Xeon), summing to 2.9 min.", "r²SCAN+U+rVV10 single point (18 atoms, 32 k-points, light settings): 51 s on 4 vCPUs (Intel Xeon).", "r²SCAN+U+rVV10 single point with band energies, 3 runs (36 atoms, spin-polarised): from 51 s (6 k-points, bands at 12 k-points) to 4.0 min (54 k-points, bands at 62 k-points) on 16 vCPUs (Intel Xeon), summing to 7.0 min.", "r²SCAN+U+rVV10+SOC single point with band energies (36 atoms, 6 k-points, bands at 12 k-points): 95 s on 16 vCPUs (Intel Xeon).", "Together these used 3.5 vCPU-hours."]}}